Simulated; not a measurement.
{"formula": "Na2LiIrO4", "space_group": "P2/m", "property": "electric field gradients and quadrupole couplings", "method": {"name": "r²SCAN", "program": "dft", "known_error": "These runs use the DFT code's usual PAW data, as the ground state did."}, "notes": ["The gradients are for atoms at rest. Vzz is the tensor's principal value of largest size. A coupling is the size of eQVzz/h, for the isotope's tabulated quadrupole moment Q (Stone, IAEA, INDC(NDS)-0833, 2021). A site's number counts its element's sites in the structure's order.", "Spin–orbit coupling is left out, which can move the gradients at and beside Ir. In our tests it moved some heavy elements' by next to nothing, and Bi's in Bi₂Se₃ by over half.", "The gradients are those of the magnetic state, whose order, uneven filling of the orbitals or slight distortion can give a site a gradient or an asymmetry that the structure's symmetry forbids. Where it makes a site's atoms differ, the largest is given. An NQR line leaves out the hyperfine field of that order, which would split it.", "The gradient at Ir depends on how its open d shell is filled, which spin–orbit coupling, left out here, can change. In our tests on four salts of Fe with nearly degenerate d orbitals, the splittings were mostly 1.6 to 3 times too large.", "The remaining notes are on the crystal's structure and ground state.", "With spin–orbit coupling a gap in r²SCAN is usually too narrow, so it needn't be nearer the real one than the gap without.", "The magnetic orders were compared without spin–orbit coupling, which is strong on Ir, and can change which is lowest.", "r²SCAN can choose the wrong magnetic order, or give one to a crystal that really has none."], "caution": "The crystal's structure or ground state is in some doubt; see the notes after the results.", "structure": {"cell": {"a": 5.176, "b": 3.139, "c": 5.478, "beta": 108.05}, "sites": [["Na", "1a", 0, 0, 0], ["Na", "1e", 0.5, 0.5, 0], ["Li", "1f", 0, 0.5, 0.5], ["Ir", "1g", 0.5, 0, 0.5], ["O", "2m", 0.2659, 0, 0.7076], ["O", "2n", 0.2815, 0.5, 0.301]], "relaxed_in": "r²SCAN", "starting_structure": "a calculated one from the Alexandria database"}, "values": {"sites": {"Na1": {"Vzz_1e21_V_per_m2": -0.77, "asymmetry": 0.09, "isotope": "23Na", "quadrupole_coupling_size_MHz": 1.93, "highest_NQR_line_MHz": 0.968}, "Na2": {"Vzz_1e21_V_per_m2": -1.28, "asymmetry": 0.48, "isotope": "23Na", "quadrupole_coupling_size_MHz": 3.22, "highest_NQR_line_MHz": 1.67}, "Li": {"Vzz_1e21_V_per_m2": 0.056, "asymmetry": 0.62, "isotope": "7Li", "quadrupole_coupling_size_MHz": 0.054, "highest_NQR_line_MHz": 0.029}, "Ir": {"Vzz_1e21_V_per_m2": -14.0, "asymmetry": 0.51, "Vzz_axis": "towards a neighbouring O", "isotope": "191Ir", "quadrupole_coupling_size_MHz": 277, "highest_NQR_line_MHz": 144}, "O1": {"Vzz_1e21_V_per_m2": 4.78, "asymmetry": 0.31, "isotope": "17O", "quadrupole_coupling_size_MHz": 2.96, "highest_NQR_line_MHz": 0.873}, "O2": {"Vzz_1e21_V_per_m2": -10.0, "asymmetry": 0.67, "isotope": "17O", "quadrupole_coupling_size_MHz": 6.21, "highest_NQR_line_MHz": 1.73}}}, "ground_state": {"method": "r²SCAN", "program": "dft", "energy_above_hull_meV_per_atom": 0, "magnetic_order": "antiferromagnetic"}, "notes_on_the_results": {"notes": ["By Löwdin's projections in the DFT code, Ir's d orbitals hold 6.83 electrons, and dxy + dx²−y² − (dxz + dyz)/2 − dz² is +0.39, with z along the axis of Vzz. These counts move charge from anions to cations, so they compare only between sites with like neighbours, and to about 0.03 electron. A positive imbalance makes Vzz more positive, but uneven p orbitals, which aren't counted, often outweigh it.", "The gradient at Ir is less sure than the known error says.", "The remaining notes are on the crystal's structure and ground state.", "Without a U, the gap in r²SCAN of a compound with moments on an open d shell can be several times too narrow.", "By the formula's charges, its Ir has four 5d electrons, and in an octahedron spin–orbit coupling usually leaves such an ion with no moment (J = 0). So the real crystal may well have no moments on Ir, and no order of them. In our tests K₂OsBr₆ and Ba₂YIrO₆ kept their moments even with the coupling, though both are really non-magnetic (Warzanowski et al., doi:10.1103/PhysRevB.108.125120, 2023; and Hammerath et al., arXiv:1707.06027, 2017)."]}, "run_times": {"this_property": ["r²SCAN single point with electric field gradients (16 atoms, 216 k-points, spin-polarised): 97 s on 4 vCPUs (Intel Xeon).", "r²SCAN single point (16 atoms, 216 k-points, spin-polarised): 18 s on 16 vCPUs (Intel Xeon).", "Together these used 11 vCPU-minutes."]}}